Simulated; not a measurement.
{"formula": "C15H15NSe2", "space_group": "P-1", "property": "point defect", "of": {"defect": "P on N's site"}, "method": {"name": "HSE06 supercell at one k-point, with the atoms held where r²SCAN+rVV10 left them after a search in PBEsol, and corrected for its size", "program": "VASP 6.6.1, with our DFT code for the band gap and the permittivities, and pydefect 0.10.1 for the correction"}, "notes": ["Charges from +2 to −2 were calculated, in a supercell of 132 atoms whose images lie 10.2 Å apart. There, at one mean-value k-point, away from Γ, VASP relaxed 17 defect structures with PBEsol, and then, with r²SCAN+rVV10, the best at each charge that the defect held. A relaxation stops, often at its first step in the second functional, once it is predicted to gain under 4 meV more in the first or 8 meV in the second, and that gain is counted. One that runs out of steps may have up to 50 meV left. The size correction (after Kumagai and Oba) uses a static permittivity of 2.8 to 3.9 by axis.", "An electron that might trap itself beside it wasn't sought. Only the nearest neighbours are listed, so longer bonds may be left out.", "The remaining notes are on the crystal's structure and ground state.", "In a crystal of molecules, the gap in r²SCAN+rVV10 was typically 35 to 45% narrower than by G₀W₀ in our tests."], "caution": "Some of these results are doubtful; see the notes after them.", "values": {"host_band_gap_eV": 3.8, "stable_charges": [0, -1], "transition_levels": [{"charges": "0/-1", "above_valence_band_eV": 3.75, "below_conduction_band_eV": 0.05}]}, "structure": {"cell": {"a": 8.255, "b": 8.909, "c": 9.431, "alpha": 100.81, "beta": 90.06, "gamma": 107.46}, "sites": [["C", "2i", 0.0309, 0.3075, 0.1074], ["C", "2i", 0.037, 0.25, 0.683], ["C", "2i", 0.1251, 0.7986, 0.4089], ["C", "2i", 0.1217, 0.14, 0.6998], ["C", "2i", 0.16, 0.2612, 0.1856], ["C", "2i", 0.1851, 0.4888, 0.3989], ["C", "2i", 0.2065, 0.1264, 0.1227], ["C", "2i", 0.2355, 0.349, 0.3225], ["C", "2i", 0.2478, 0.4597, 0.8199], ["C", "2i", 0.2799, 0.1973, 0.7749], ["C", "2i", 0.3037, 0.6325, 0.8963], ["C", "2i", 0.3242, 0.0767, 0.1917], ["C", "2i", 0.3453, 0.3595, 0.835], ["C", "2i", 0.3536, 0.2973, 0.3908], ["C", "2i", 0.398, 0.1625, 0.327], ["H", "2i", 0.0192, 0.2553, -0.0078], ["H", "2i", 0.05, 0.4705, 0.3788], ["H", "2i", 0.0568, 0.4372, 0.125], ["H", "2i", 0.0652, 0.0135, 0.6542], ["H", "2i", 0.1007, 0.7665, 0.5151], ["H", "2i", 0.1502, 0.0595, 0.0168], ["H", "2i", 0.1884, 0.9273, 0.4253], ["H", "2i", 0.2186, 0.5144, 0.5146], ["H", "2i", 0.2734, 0.6415, 1.0102], ["H", "2i", 0.3509, 0.1156, 0.7876], ["H", "2i", 0.3574, 0.9716, 0.1389], ["H", "2i", 0.4093, 0.3623, 0.4975], ["H", "2i", 0.4408, 0.6867, 0.8935], ["H", "2i", 0.469, 0.4074, 0.8931], ["H", "2i", 0.4893, 0.1259, 0.3842], ["N", "2i", 0.0992, 0.4052, 0.7436], ["Se", "2i", 0.1986, 0.7715, 0.8175], ["Se", "2i", 0.2927, 0.6931, 0.331]], "relaxed_in": "r²SCAN+rVV10", "starting_structure": "a measured one from the Crystallography Open Database"}, "ground_state": {"method": "r²SCAN+rVV10", "program": "our DFT code", "energy_above_hull_meV_per_atom": 176, "magnetic_order": "none"}, "notes_on_the_results": {"notes": ["VASP then ran HSE06 on four of the defect's structures and on the perfect cell, with the atoms held. Those are the states that were stable in r²SCAN or might become so, and the hybrid hasn't tested any other charge. The valence-band top is the perfect cell's highest level, moved by r²SCAN's step from its k-point to the true top, and the gap of 3.8 eV is HSE06's by our DFT code.", "As the Fermi level rises through the gap, the defect's charge goes from 0 to −1. (0/−1) lies 3.75 eV above the valence-band top and 0.05 eV below the conduction-band bottom. No positive state was found to be stable in the gap (though +1 misses by under 0.01 eV).", "Counting from the valence-band top, the study from r²SCAN+rVV10's energies, in the same gap, has (+1/0) at 0.12 eV; (0/−1) at 3.40 eV.", "At a charge of 0, it has 2 C at 1.71 Å, where N had 2 C at 1.33 Å, and lies 0.4 Å off the site. At a charge of −1, with one unpaired electron and 32% of the atoms' spin on one C, it has 2 C at 1.73 Å, where N had 2 C at 1.33 Å, and lies 0.4 Å off the site.", "At a charge of +2 at least one starting structure didn't settle, or rearranged the whole cell, and is left out.", "The level (0/−1) lies so near the conduction-band bottom that the charge −1 may not be stable. HSE06 often makes so wide a gap too narrow, by a few tenths of an eV or, in the widest, by over 2 eV, so levels may lie further from one edge or both than is given, and one just inside the true gap may be missed."], "on_the_method": {"known_error": "This sort of defect wasn't checked systematically, but donors' levels deeper than 0.1 eV were 0.3 eV from measured ones on average, and anion vacancies' 0.5 eV."}}, "run_times": {"this_property": ["Our DFT code, r²SCAN single point, 2 runs (66 atoms): 17 s (18 k-points) and 37 s (64 k-points) on 16 vCPUs (Intel Xeon).", "Our DFT code, r²SCAN single point with band energies, 3 runs (66 atoms): from 22 s (18 k-points, bands at 31 k-points) to 30 s (36 k-points, bands at 4 k-points) on 16 vCPUs, summing to 77 s.", "Our DFT code, HSE06 single point with band energies (66 atoms, 18 k-points, bands at 5 k-points): 11 min on 32 vCPUs (Intel Xeon).", "Our DFT code, r²SCAN DFPT Γ-point phonons, permittivity and Born charges with their ground state (66 atoms, 18 k-points, further k-points of its own for the field's response): 5.4 min on 16 vCPUs (Intel Xeon).", "pydefect, finite-size charge corrections, 21 runs: 2 to 4 s each on 4 vCPUs, summing to 50 s.", "Its runs, timed or not, include those on the perfect crystal, and the semilocal search for the defect's structures."]}}